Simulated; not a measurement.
{"property": "migration barrier of a dopant or an impurity", "host": "SiGe", "host_structure": "ordered zinc-blende", "guest": "Zr", "defect": "interstitial Zr", "charge": 0, "unpaired_electrons": 2, "choice_of_charge": "A rough first look in r²SCAN tried the charges +2, +1 and 0. This one was taken as the lowest of those over part of the gap. It needn't be the stable one at a given Fermi level.", "definition": "The highest point of the lowest path that was found on which the guest can travel without end in at least one direction, counted from the defect's lowest form (a form is a relaxed local minimum), at a fixed charge and spin. As for diffusion in equilibrium, the path needn't pass through that form, though a guest that starts there has to get out of it first. The guest may take a host atom's site while that atom stays beside it (within 3.3 Å for the lowest form, unless the path has a lower one, and about 4.7 Å on the way, or 0.3 Å more in the larger cell). It leaves out the energy to form the defect, and any trapping at others.", "method": "Plane-wave PAW DFT in our DFT code, on the host's r²SCAN lattice, with the supercell fixed and all atoms free. Forms were relaxed from many starts and joined by climbing-image elastic bands, in r²SCAN at 420 eV, in 64 sites with 2×2×2 k-points. The search then went on from its low forms and hops in 216 sites with one mean-value k-point. In all it took 139 relaxations and 87 bands in r²SCAN. r²SCAN's barrier is from single points on the deciding structures, at 520 eV with 2×2×2 k-points. HSE06's adds to each of those the change from r²SCAN to HSE06 in the 64-site cell, where both relaxed the forms and the bands. HSE06 had no search of its own. The number of unpaired electrons was held, and a path on which it changes could be lower. There is no zero-point, thermal, spin–orbit or added dispersion term.", "known_errors": "Against measured barriers of interstitials, r²SCAN missed 13 in covalent semiconductors, mostly silicon, by 0.11 eV on average (at worst 0.75 too low); 5 of H, Li and He in TiO₂, SnO₂ and In₂O₃ by 0.42 eV on average (at worst 1.15 too low); and 10 loosely measured ones, most in nitrides, by 0.43 eV on average (at worst 1.15 too low). HSE06 did about as well. None was of a halogen or in HfO₂, ZrO₂ or Al₂O₃, and a measured barrier can include trapping or be along a harder direction. The search can miss a lower form or path. A second one, with other random starts and twice the effort, moved 3 of 97 barriers by over 0.1 eV. VASP, on the same structures, came within 0.02 eV of 18 r²SCAN barriers of closed-shell defects in hosts with a gap, on average, and 0.11 at worst.", "migration_barrier_eV": {"r2SCAN": 2.09, "HSE06": 2.16}, "r2SCAN_barrier_is_for_travel": "in all three dimensions", "directions": {"about": "These are r²SCAN's as relaxed, and those by extent count from form A. Directions and planes are in the conventional cell, and stand for their equivalents, which together may span more dimensions than one path does. All but the lowest had a lighter search, and so are upper bounds.", "r2SCAN_barriers_by_extent_of_travel_eV": {"in all three dimensions": 2.11}}, "path": {"about": "Structures and energies here are r²SCAN's as relaxed, before the final single points, and energies count from form A. A letter stands for all of a form's copies by symmetry, and a hop may be taken either way. Up to five of the lowest forms are listed, with those on the path. Other atoms than those named may lie well off their sites.", "forms": {"A": {"r2SCAN_energy_eV": 0.0, "is": "Zr between the sites. Nearest to the guest are 4 Si at 2.49 to 2.56 Å and 6 Ge at 2.85 to 2.90 Å."}, "B": {"r2SCAN_energy_eV": 0.29, "is": "Zr between the sites. Nearest to the guest are 4 Ge at 2.54 to 2.60 Å and 6 Si at 2.82 to 2.89 Å."}, "C": {"r2SCAN_energy_eV": 1.97, "is": "Zr between the sites, with a displaced Si atom 2.7 Å from it. Nearest to the guest are 1 Si at 2.70 Å, 1 Ge at 2.71 Å, 3 Ge at 2.97 to 2.99 Å and 3 Si at 3.05 to 3.06 Å."}}, "hops": [{"hop": 1, "between": ["A", "B"], "largest_moves": "Zr by 2.4 Å", "r2SCAN_energies_along_it_eV": [0.04, 0.66, 2.11, 1.5, 0.55, 0.31], "is_the_highest": true, "its_moments_or_occupations_change_on_the_way": true}], "a_sequence_of_hops_that_repeats": [1, 1], "at_the_highest_saddle": "Nearest to the guest are 3 Si at 2.55 to 2.64 Å and 3 Ge at 2.59 to 2.69 Å."}, "other_spins_with_energies_over_this_lowest_form": [{"unpaired_electrons": 0, "is_a_closed_shell": true, "lowest_form_eV": {"r2SCAN": 0.06, "HSE06": 0.06}, "top_of_its_path_eV": {"r2SCAN": 2.14, "HSE06": 2.12}}], "r2SCAN_as_relaxed_by_sites_in_the_supercell_eV": {"64": 2.16, "216": 2.1, "64, for the larger cell's form and saddle": 2.16}, "structures": {"about": "The cells are the host's r²SCAN ones. The atoms are those within 4.5 Å of the guest, in Å from it, as r²SCAN relaxed them. The saddle needn't lie beside the lowest form.", "space_group": "F-43m (216)", "conventional_cell_ang": [[5.545, 0.0, 0.0], [0.0, 5.545, 0.0], [0.0, 0.0, 5.545]], "supercell_ang": [[0.0, 0.0, 16.635], [16.635, 0.0, 0.0], [0.0, 16.635, 0.0]], "lowest_form": ["Zr 0.00 0.00 0.00", "Si -1.44 -1.44 1.43", "Si 1.46 1.46 1.50", "Si 1.46 -1.50 -1.46", "Si -1.50 1.46 -1.46", "Ge 0.00 0.00 -2.85", "Ge 0.00 2.86 -0.01", "Ge 2.86 0.00 -0.01", "Ge 0.02 -2.90 -0.03", "Ge 0.02 0.02 2.90", "Ge -2.90 0.02 -0.03"], "highest_saddle": ["Zr 0.00 0.00 0.00", "Si 0.98 -0.62 -2.27", "Si 0.98 2.28 0.62", "Ge -0.93 -2.34 -0.60", "Ge -0.93 0.60 2.34", "Si -2.35 -0.85 0.85", "Ge 2.41 0.84 -0.83", "Si -1.99 2.00 -2.00", "Ge 2.04 -2.03 2.04", "Ge -0.62 0.69 -3.48", "Ge -0.62 3.48 -0.69", "Ge -3.49 0.64 -0.64", "Si 0.67 -3.52 0.72", "Si 0.66 -0.72 3.52", "Si 3.53 -0.67 0.67"]}, "warnings_in_any_run_including_those_set_aside": {"cutoff_below_recommended": "The cutoff of 420 eV is below the recommended 500 eV.", "changed_orbitals": "An atom's p, d or f electrons moved to other orbitals or atoms between two SCF runs.", "neb_electronic_states": "The barrier may be based on energies from two different electronic states.", "neb_end_point": "The last end point has a residual force of 0.0701 eV/Å, so the barrier from this end point is underestimated.", "lost_moment": "An atom or the cell lost its initial magnetic moment.", "excitonic_instability": "This calculation may have missed a lower-energy state that has a band gap or unpaired electrons."}, "run_times": ["a first look at one charge, with several r²SCAN relaxations side by side, in our DFT code (65 atoms): 945 s on 16 vCPUs (AMD EPYC).", "a stretch of the search, which is many r²SCAN relaxations and elastic bands, in our DFT code, 12 runs (65 to 217 atoms): 2,372 to 7,492 s each on 16 vCPUs (AMD EPYC).", "r²SCAN single point, in our DFT code, 7 runs (65 atoms): 23 to 64 s each on 16 vCPUs (AMD EPYC).", "a stretch of the search, which is many r²SCAN relaxations and elastic bands, in our DFT code (217 atoms): 8,692 s on 32 vCPUs (AMD EPYC).", "r²SCAN single point, at the higher cutoff and on the finer mesh, in our DFT code, 7 runs (217 atoms): 289 to 956 s each on 16 vCPUs (AMD EPYC).", "r²SCAN single point, at the higher cutoff and on the finer mesh, in our DFT code (217 atoms): 626 s on 32 vCPUs (AMD EPYC).", "relaxations in r²SCAN and then in HSE06, in our DFT code, 2 runs (65 atoms): 212 to 511 s each on 16 vCPUs (AMD EPYC).", "elastic bands in r²SCAN and then in HSE06, with their ends' relaxations, in our DFT code, 4 runs (65 atoms): 1,000 to 1,820 s each on 32 vCPUs (AMD EPYC).", "HSE06 single point, in our DFT code, 2 runs (65 atoms): 163 to 227 s each on 16 vCPUs (AMD EPYC).", "elastic bands in r²SCAN and then in HSE06, with their ends' relaxations, in our DFT code, 3 runs (65 atoms): 999 to 2,703 s each on 16 vCPUs (AMD EPYC).", "r²SCAN single points that test a closed shell against spin-polarised states, in our DFT code (217 atoms): 1,121 s on 16 vCPUs (AMD EPYC).", "r²SCAN and HSE06 single points that test a closed shell against spin-polarised states, in our DFT code, 2 runs (65 atoms): 1,024 to 1,396 s each on 16 vCPUs (AMD EPYC)."]}